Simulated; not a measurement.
{"formula": "Tl3Mn2HfSe6", "space_group": "C2/m", "property": "electric field gradients and quadrupole couplings", "method": {"name": "r²SCAN+rVV10", "program": "dft", "known_error": "In our tests on 74 crystals, none a known magnet or with a U, 83 quadrupole couplings lay typically 10% from the measured ones, but small ones can be far off, and in four salts with nearly degenerate d orbitals Fe's Mössbauer splittings were mostly 1.6 to 3 times too large."}, "notes": ["Spin–orbit coupling is left out, which can move the gradients at and beside Tl and Hf. In our tests it moved some heavy elements' by next to nothing, and Bi's in Bi₂Se₃ by over half.", "The gradients are those of the magnetic state, whose order, uneven filling of the orbitals or slight distortion can give a site a gradient or an asymmetry that the structure's symmetry forbids.", "The remaining notes are on the crystal's structure and ground state.", "Without a U, r²SCAN+rVV10 can turn an insulating sulfide or selenide with moments into a metal, as r²SCAN did GaV₄S₈ in our tests, though most such metals had no gap in HSE06 either.", "r²SCAN+rVV10 can give a metal moments that are too large, or that the real one lacks, and can choose the wrong order."], "caution": "Some of these results are doubtful; see the notes after them.", "structure": {"cell": {"a": 6.73, "b": 11.673, "c": 7.846, "beta": 106.51}, "sites": [["Tl", "2a", 0, 0, 0], ["Tl", "4g", 0, 0.3356, 0], ["Mn", "4h", 0, 0.167, 0.5], ["Hf", "2d", 0, 0.5, 0.5], ["Se", "4i", 0.2314, 0, 0.6945], ["Se", "8j", 0.2315, 0.3333, 0.6946]], "relaxed_in": "r²SCAN+rVV10", "starting_structure": "a calculated one from the Alexandria database"}, "values": {"sites": null}, "ground_state": {"method": "r²SCAN+rVV10", "program": "dft", "energy_above_hull_meV_per_atom": 16, "magnetic_order": "ferromagnetic"}, "notes_on_the_results": {"notes": ["The gradients are for atoms at rest. Vzz is the tensor's principal value of largest size, in 10²¹ V/m², and η its asymmetry. C_Q is the size of eQVzz/h, for ⁵⁵Mn, which has spin 5/2 and Q = +330 mb (Stone, IAEA, INDC(NDS)-0833, 2021). A site's number counts its element's sites in the structure's order. None is given as a value, since a gradient at Mn didn't settle.", "The gradient at Mn didn't settle, since its Vzz of about +0.12 changes by 0.04 on a coarser mesh of k-points.", "Vzz at other sites: Tl1 −8.38, Tl2 −8.24, Hf +2.22, Se1 −6.71, Se2 −7.02.", "At another element's site that isn't called unsure, a coarser mesh of k-points may change the gradient by up to a quarter, or by 0.04 × 10²¹ V/m² where it is small.", "The remaining notes are on the crystal's structure and ground state.", "The ground state's Fermi level lies about 0.6 eV below a gap of about 0.6 eV, with 1 hole between them for every 12 atoms."]}, "run_times": {"this_property": ["r²SCAN+rVV10 single point with electric field gradients, 2 runs (12 atoms, spin-polarised): 3.0 min (360 k-points) and 3.6 min (640 k-points) on 16 vCPUs (Intel Xeon)."]}}